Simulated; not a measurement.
{"formula": "K2Ca6Si4O15", "space_group": "P2/c", "property": "point defect", "of": {"defect": "Ca vacancy", "site": ["Ca", "2e", 0, 0.7034, 0.25]}, "method": {"name": "r²SCAN supercell at one k-point, searched from several starting structures in PBEsol, corrected for its size, and set against HSE06's band edges", "program": "VASP 6.6.1, with our DFT code for the band edges and the permittivity, and pydefect 0.10.1 for the correction", "known_error": "This sort of defect wasn't checked systematically, but donors' levels deeper than 0.1 eV were 0.4 eV from measured ones on average, and anion vacancies' 0.6 eV, and localised holes were up to 0.8 eV too deep; formation energies were 0.5 eV off for Schottky and Frenkel pairs, nearly all in halides, and a like calculation of neutral oxygen vacancies was 0.8 eV off."}, "notes": ["The remaining notes are on the crystal's structure and ground state.", "The gap in r²SCAN is typically 20 to 30% too narrow, by our tests."], "caution": "Some of these results are doubtful; see the notes after them.", "structure": {"cell": {"a": 7.381, "b": 5.544, "c": 17.156, "beta": 90.33}, "sites": [["K", "4g", 0.0265, 0.2474, 0.417], ["Ca", "2e", 0, 0.7034, 0.25], ["Ca", "2f", 0.5, 0.6505, 0.25], ["Ca", "4g", 0.2455, 0.261, 0.5909], ["Ca", "4g", 0.4898, 0.2342, 0.4194], ["Si", "4g", 0.2241, 0.2114, 0.2369], ["Si", "4g", 0.2673, 0.2492, 0.9341], ["O", "2e", 0, 0.2574, 0.25], ["O", "4g", 0.0726, 0.252, 0.8876], ["O", "4g", 0.2464, 0.072, 0.7156], ["O", "4g", 0.2751, 0.0256, 0.9979], ["O", "4g", 0.2732, 0.3903, 0.1646], ["O", "4g", 0.2935, 0.4937, 0.9867], ["O", "4g", 0.3224, 0.3141, 0.3129], ["O", "4g", 0.4473, 0.2075, 0.8806]], "relaxed_in": "r²SCAN", "starting_structure": "a calculated one from the Open Quantum Materials Database"}, "values": {"host_band_gap_eV": 6.66, "stable_charges": [0, -1, -2], "further_charges_may_be_stable": true, "transition_levels": [{"charges": "0/-1", "above_valence_band_eV": null, "below_conduction_band_eV": null}, {"charges": "-1/-2", "above_valence_band_eV": 1.89, "below_conduction_band_eV": 4.77, "kind": "hole localised at the defect"}], "formation_energy_with_fermi_level_at_valence_band_top_eV": {"+1": 4.65, "0": 4.35, "-1": 4.43, "-2": 6.32}, "formation_energy_with_fermi_level_in_mid_gap_eV": -0.33, "growth_for_these_energies": {"favours_the_defect": "most", "chemical_potentials_from_elements_at_0_K_eV": {"Ca": -5.66}, "in_equilibrium_with": ["O₂ gas at 1000 K and 1 bar", "solid Ca₂SiO₄ from the Materials Project", "solid K₂Ca₃Si₃O₁₀ from the Materials Project"]}, "opposite_growth": {"chemical_potentials_from_elements_at_0_K_eV": {"Ca": -1.44}, "in_equilibrium_with": ["elemental K", "solid Ca₂SiO₄ from the Materials Project", "solid KSi from the Materials Project"], "adds_to_formation_energy_eV": 4.21}, "unpaired_electrons": {"0": 0, "-1": 1, "-2": 0}, "capture_of_a_carrier": {"charge_before": -1, "captures": "electron", "zero_phonon_line_eV": 4.77, "relaxation_energy_eV": 1.38, "mean_phonon_energy_meV": 69, "huang_rhys_factor": 19.9, "classical_barrier_to_nonradiative_capture_eV": 2.07, "emission_peak_if_radiative_eV": 3.39, "emission_width_at_300_K_eV": 0.78}}, "ground_state": {"method": "r²SCAN", "program": "our DFT code", "energy_above_hull_meV_per_atom": 0, "magnetic_order": "none"}, "notes_on_the_results": {"notes": ["Charges from +2 to −2 were calculated, in a supercell of 108 atoms whose images lie 9.2 Å apart. There, at one mean-value k-point, away from Γ, VASP relaxed 27 defect structures with PBEsol, and then, with r²SCAN, the best at each charge that the defect held. A relaxation stops, often at its first step in the second functional, once it is predicted to gain under 4 meV more in the first or 8 meV in the second, and that gain is counted. One that runs out of steps may have up to 50 meV left. The size correction (after Kumagai and Oba) uses a static permittivity of 8.8 to 10.5 by axis. Of three sites it is on the one that is lowest at a charge of −2, by 0.44 and 0.95 eV in PBEsol. Its other charges were started only there, and on another site its levels may differ. Of the four sites that Ca has, only three were calculated.", "Aligned by the mean electrostatic potential, HSE06's valence-band top lies 0.80 eV below r²SCAN's, and its conduction-band bottom 0.21 eV above r²SCAN's, whose gap is 5.65 eV with the supercell's settings. Unless it is said below, a deep level stays put while those edges move, so its depth changes by that edge's shift.", "The level (0/−1) isn't settled, since if the localised hole comes out too deep, it comes out too near the valence band. The crossing (0/−2) doesn't depend on that, and lies 0.99 eV above the valence-band top. At the level (−1/−2) the hole is localised on a single O (one with 2 Ca, 1 K and 1 Si neighbours). Its energy is taken from the orbital that it empties, in the distorted cell with that orbital filled, since r²SCAN would spread it out, and moves with the valence-band top from r²SCAN to HSE06. No positive state was found to be stable in the gap (though the crossing (+1/0) lies only 0.30 eV inside the valence band).", "At a charge of −2, its 5 nearest O (at first 2.28 to 2.47 Å away) move about 0.3 Å outwards. At a charge of 0, one O atom nearby moves 1.7 Å towards the site, and then has 1 Si at 1.59 Å and 2 Ca at 2.37 to 2.40 Å, while one other O atom moves 1.5 Å, and two O have formed a bond of 1.52 Å. At a charge of −1 the defect has the localised hole. 73% of its orbital is on one O, with 16% in all on two more O nearby. The first O's bond to Si, of 1.60 Å, lengthens by 0.05 Å, its 2 bonds to Ca, of 2.23 to 2.62 Å, lengthen by between 0.07 and 0.52 Å, and its bond to K, of 2.80 Å, hardly changes. The O moves 0.42 Å relative to those neighbours.", "At a charge of −1 the defect can capture an electron from the conduction-band bottom, which frees 4.77 eV. The atoms then move, by 3.2 amu^½ Å in mass-weighted distance, and give 1.38 eV to phonons, so the emission peaks at 3.39 eV. Of that relaxation, 0.32 eV is the correction for the cell's size, mostly for the ions' polarisation beyond it. The motion and its forces are only those within the cell. By the forces that set off that motion, the phonons' mean energy is 69 meV, and so the Huang–Rhys factor is 20. That makes the band 0.73 eV wide at half its height in the cold, and 0.78 eV at 300 K. The two states' parabolas cross 2.1 eV up, which is the classical barrier to capture without light. Any error in HSE06's gap passes into these energies. Stiff modes rule the phonons' mean energy, so the Huang–Rhys factor is a lower bound. The electron is taken from its band's edge, though by this method it first traps itself in this crystal, by 0.37 eV, which would lower the zero-phonon line by as much. In our tests in GaN, this method's emission peaks were 0.15 to 0.9 eV too low.", "At a charge of +2 at least one starting structure didn't settle, or rearranged the whole cell, and is left out. At a charge of 0 or above, the vacancy's holes can bond the anions around it in many ways. So further starting structures brought those anions together, or moved one towards the empty site. The most promising new structures, if any, were also relaxed in r²SCAN, and count where it finds them clearly lower. A still lower one isn't ruled out.", "With the Fermi level at the valence-band top, K on Ca's site and a distant vacancy of K together cost 1.3 eV less, so there this vacancy may turn into such a pair. By this method a hole also traps itself in the perfect crystal, by 0.96 eV, so no more than the rest of its depth binds it to the defect.", "These numbers aren't settled, and are only for information. Counted from the valence-band top, the runs put the level (0/−1) at 0.08 eV.", "O₂ is taken as no richer than at 1000 K and 1 bar, and all else is at 0 K. With the Fermi level less than 3.50 eV below the conduction-band bottom its energy is below zero, so it would form until it had pushed the Fermi level back.", "The charge −1 may not be stable, since its hole moves with a band edge that may lie far beyond HSE06's. Only the nearest neighbours are listed, so longer bonds may be left out. HSE06 often makes so wide a gap too narrow, by a few tenths of an eV or, in the widest, by over 2 eV, so levels may lie further from one edge or both than is given, and one just inside the true gap may be missed. The edges' error also passes into the formation energies of charged states, and of those with a shallow or localised carrier."]}, "run_times": {"this_property": ["Our DFT code, r²SCAN single point (54 atoms, 12 k-points): 25 s on 4 vCPUs (AMD EPYC).", "Our DFT code, HSE06 single point with band energies (54 atoms, 8 k-points, bands at 3 k-points): 7.2 min on 16 vCPUs (AMD EPYC).", "Our DFT code, r²SCAN single point with band energies (54 atoms, 24 k-points, bands at 4 k-points): 17 s on 16 vCPUs (AMD EPYC).", "Our DFT code, r²SCAN DFPT Γ-point phonons, permittivity and Born charges with their ground state (54 atoms, 12 k-points, further k-points of its own for the field's response): 3.1 min on 16 vCPUs (AMD EPYC).", "pydefect, finite-size charge corrections, 28 runs: 2 to 9 s each on 4 vCPUs, summing to 1.8 min.", "Its runs, timed or not, include those on the perfect crystal, and any on an element, but not those behind its hull of competing phases."]}}